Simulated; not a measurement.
{"formula": "Sr2HfZrO6", "space_group": "Fm-3m", "property": "spin–orbit splittings at the band edges", "method": {"name": "r²SCAN with spin–orbit coupling", "program": "dft", "known_error": "In our tests on 11 semiconductors with no atom heavier than tellurium, r²SCAN's split-off energies were typically 5% under the measured ones (in Carrier and Wei, arXiv:cond-mat/0403409), while its gaps are usually too narrow, and its spin splittings have had only one test against measurement (Sakano et al., arXiv:1205.3005)."}, "notes": ["The bands, and so the gap, were made self-consistent with spin–orbit coupling, with no atom moved.", "The crystal has an inversion, which with time reversal keeps every level twofold, so no band's spins are split.", "The remaining notes are on the crystal's structure and ground state.", "The gap in r²SCAN is typically 20 to 30% too narrow, by our tests."], "structure": {"cell": {"a": 8.265}, "sites": [["Sr", "8c", 0.25, 0.25, 0.25], ["Hf", "4a", 0, 0, 0], ["Zr", "4b", 0.5, 0.5, 0.5], ["O", "24e", 0.2491, 0, 0]], "relaxed_in": "r²SCAN", "starting_structure": "a calculated one from the Materials Project"}, "values": {"r²SCAN_gap_without_the_coupling_eV": 4.11, "r²SCAN_gap_with_the_coupling_eV": 4.06, "valence_top_at": "Γ", "conduction_bottom_at": "Γ", "valence_spin_splitting_meV": 0, "valence_spin_splitting_coefficient_α_eV_Å": 0, "conduction_split_off_energy_eV": 0.15, "conduction_spin_splitting_meV": 0, "conduction_spin_splitting_coefficient_α_eV_Å": 0}, "ground_state": {"method": "r²SCAN", "program": "dft", "energy_above_hull_meV_per_atom": 45, "magnetic_order": "none"}, "notes_on_the_results": {"notes": ["Without the coupling, the valence edge at Γ is a threefold level. With it, the second pair of levels there lies under 1 meV lower than the first, and the third 18 meV lower. The closest fit to one threefold level has a split-off energy of 18 meV. That doesn't count as a value, since without the coupling another level lies only 267 meV beyond it, and may be among those pairs.", "Without the coupling, the conduction edge at Γ is a threefold level. With it, the edge there is fourfold, counting spins, and a twofold level lies 153 meV higher, which is the split-off energy.", "The remaining notes are on the crystal's structure and ground state.", "Another structure of this formula, one from our own calculations in space group P2_1/c, lies 45 meV per atom below the crystal."]}, "run_times": {"this_property": ["r²SCAN+SOC single point with band energies (10 atoms, 4×4×4 k-mesh, with a search for the band edges over many further k-points): 6 s on 16 vCPUs (AMD EPYC)."]}}